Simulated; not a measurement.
{"formula": "Ba4AgAu", "space_group": "P4/mmm", "property": "relaxed structure and formation energy", "method": {"name": "r²SCAN", "program": "dft", "known_error": "On alloys and other crystals with few anions or none in our tests, it missed measured formation enthalpies by 0.05 eV per atom and volumes by 1.5% on average. Its competing phases and elements may have used any of our builds. Put on one zero, their energies agreed within 0.13 meV per atom in nine of ten, but about one magnetic run in fifty ended in another state."}, "notes": ["A learned potential took the relaxation's first steps, and DFT finished it. No distortion of lower symmetry was looked for, except any that an order of spins or orbitals brings, so the crystal may be unstable against one.", "The values with spin–orbit coupling rest on a further run, with no atom moved and the spins started along c. All the others leave it out.", "The hull is built from a list of measured and predicted phases of these elements, in the same method. Most of those were relaxed by a learned potential and then loosely by DFT, which in a few left the potential's cell as it was.", "In our tests the cohesive energies of 22 transition metals missed by 0.4 eV per atom on average, and a compound carries its elements' errors in proportion.", "The states at the Fermi level are averaged over about 0.1 eV.", "The formation energy is relative to bcc Ba, fcc Ag and fcc Au.", "Our list of phases has no other structure of this formula, so none was compared.", "r²SCAN can give a metal moments that are too large, or that the real one lacks, and can choose the wrong order."], "caution": "Some of these results are doubtful; see the notes after them.", "structure": {"cell": {"a": 5.687, "c": 8.009}, "sites": [["Ba", "4i", 0, 0.5, 0.2586], ["Ag", "1a", 0, 0, 0], ["Au", "1d", 0.5, 0.5, 0.5]], "relaxed_in": "r²SCAN", "before_relaxation": {"source": "a calculated one from the Alexandria database", "space_group": "C2/m", "cell": {"a": 8.111, "b": 8.116, "c": 8.115, "beta": 90.88}, "sites": [["Ba", "8j", 0.2386, 0.2498, 0.7445], ["Ag", "2a", 0, 0, 0], ["Au", "2d", 0, 0.5, 0.5]]}}, "values": {"formation_energy_eV_per_atom": -0.326, "energy_above_hull_meV_per_atom": 53, "cohesive_energy_eV_per_atom": 2.73, "band_gap_eV": 0.0, "states_at_fermi_level_per_eV_per_atom": 0.88, "unenhanced_sommerfeld_coefficient_mJ_per_K2_per_mol_of_atoms": 2.07, "density_g_per_cm3": 5.48, "volume_Å3_per_atom": 43.17, "magnetic_order": "ferromagnetic", "kind_of_order_is_decided_in_this_method": false, "net_moment_μB_per_formula_unit": 0.25, "formation_energy_with_spin_orbit_eV_per_atom": -0.332, "band_gap_with_spin_orbit_eV": 0.0, "states_at_fermi_level_with_spin_orbit_per_eV_per_atom": 0.88, "dimensions_of_bonding": 3, "is_polar": false, "nearest_neighbours_Å": {"Ba–Au": 3.44, "Ba–Ag": 3.52}, "neighbours": {"Ba": "2 Au at 3.44 Å, 2 Ag at 3.52 Å and 6 Ba (1 at 3.87, 4 at 4.02 and 1 at 4.14 Å)", "Ag": "8 Ba at 3.52 Å [cube]", "Au": "8 Ba at 3.44 Å [cube]"}, "lowest_mixture_of_other_formulas": [{"formula": "Ba3Au", "space_group": "P6_322", "share_of_atoms": 0.667, "formation_energy_eV_per_atom": -0.436, "structure_is_from": "our own calculations"}, {"formula": "BaAg", "space_group": "Pnma", "share_of_atoms": 0.333, "formation_energy_eV_per_atom": -0.267, "structure_is_from": "the Materials Project"}], "energy_above_that_mixture_meV_per_atom": 53}, "notes_on_the_results": {"notes": ["The crystal's relaxation began in space group C2/m with 6 atoms in the primitive cell, and ended within 0.03 Å of the higher symmetry of space group P4/mmm.", "The magnetic order is undecided, since no order with opposed spins was tried."]}, "run_times": {"relaxation_and_ground_state": ["The learned potential PET-MAD, first guess at the structure, which DFT may not use (6 atoms): 9 s on 4 vCPUs (Intel Xeon).", "r²SCAN single point, 4 runs (6 atoms): from 8 s (108 k-points, light settings) to 81 s (32 k-points, spin-polarised) on 4 vCPUs, summing to 2.6 min.", "r²SCAN relaxation, 4 runs (6 atoms): from 27 s (360 k-points, 7 steps) to 2.2 min (360 k-points, spin-polarised, 4 steps) on 16 vCPUs, summing to 4.2 min.", "r²SCAN single point with band energies (6 atoms, 360 k-points, bands at 236 k-points, spin-polarised): 52 s on 16 vCPUs (Intel Xeon).", "r²SCAN single point with density of states (6 atoms, 75 k-points, 600-point k-mesh for the density of states, spin-polarised): 26 s on 16 vCPUs (Intel Xeon).", "r²SCAN+SOC single point with density of states (6 atoms, 75 k-points, 600-point k-mesh for the density of states): 50 s on 16 vCPUs (AMD EPYC).", "Together these used 1.9 vCPU-hours."]}}